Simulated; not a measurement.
{"formula": "LaGaO3", "space_group": "Pm-3m", "property": "Seebeck coefficient against doping and temperature", "of": {"carriers": "electrons"}, "method": {"name": "Boltzmann equation at a constant relaxation time, on HSE06's bands with spin–orbit coupling, as our own script fitted them to its levels and r²SCAN's", "program": "The DFT code and BoltzTraP2 26.3.1"}, "notes": ["BoltzTraP2 interpolated the bands from 212 k-points that symmetry leaves distinct, and misses further points near the edges by about 1 meV.", "Each mass is that of one parabolic band with as many electrons and the same conductivity or Seebeck coefficient.", "While one sign of carrier conducts, the coefficient depends on how the relaxation time changes with energy, and not on its length. The second set of values has scattering in proportion to the density of states, which in doped crystals missed measurements by more, nearly always falling short, and sometimes had the wrong sign.", "The highest power factor is sought among the dopings of 10¹⁷ to 10²¹ per cm³ that give the coefficient the carriers' own sign, and leave the Fermi level within 0.5 eV of the gap.", "Doping only moves the Fermi level in the static crystal's bands, which is crude at 10²¹ per cm³. Phonon drag and polarons are left out, and whether the crystal can be so doped or so heated isn't calculated.", "The remaining notes are on the crystal's structure and ground state.", "The gap in r²SCAN is typically 20 to 30% too narrow, by our tests."], "caution": "Some of these results are doubtful; see the notes after them.", "structure": {"cell": {"a": 3.878}, "sites": [["La", "1a", 0, 0, 0], ["Ga", "1b", 0.5, 0.5, 0.5], ["O", "3c", 0, 0.5, 0.5]], "relaxed_in": "r²SCAN", "starting_structure": "a calculated one from the Materials Project"}, "values": {"net_doping_per_cm3": [1e+18, 1e+19, 1e+20, 1e+21], "seebeck_coefficient_microvolt_per_K": {"300 K": [-460, -266, -99, -17], "600 K": [-550, -354, -169, -40], "900 K": [-603, -406, -215, -68]}, "seebeck_coefficient_with_scattering_by_density_of_states_microvolt_per_K": {"300 K": [-412, -221, -67, 4], "600 K": [-502, -306, -128, -5], "900 K": [-554, -357, -170, -24]}, "conductivity_over_relaxation_time_1e18_per_ohm_m_s": {"300 K": [0.058, 0.57, 5.6, 47], "600 K": [0.056, 0.56, 5.5, 46], "900 K": [0.054, 0.54, 5.4, 45]}, "fermi_level_above_the_conduction_band_bottom_eV": {"300 K": [-0.07, -0.01, 0.09, 0.44], "600 K": [-0.2, -0.08, 0.07, 0.43], "900 K": [-0.35, -0.17, 0.03, 0.42]}, "conductivity_mass_in_electron_masses": {"300 K": [0.49, 0.49, 0.5, 0.6], "600 K": [0.5, 0.5, 0.51, 0.61], "900 K": [0.52, 0.52, 0.53, 0.62]}, "seebeck_mass_in_electron_masses": {"300 K": [0.77, 0.77, 0.76, 0.56], "600 K": [0.78, 0.78, 0.79, 0.68], "900 K": [0.78, 0.78, 0.78, 0.78]}, "highest_power_factor_over_relaxation_time_1e10_W_per_m_K2_s": {"300 K": 5.7, "600 K": 17, "900 K": 28}, "doping_at_that_power_factor_per_cm3": {"300 K": 5e+19, "600 K": 2e+20, "900 K": 3e+20}, "seebeck_coefficient_at_that_power_factor_microvolt_per_K": {"300 K": -139, "600 K": -126, "900 K": -146}, "gap_of_these_bands_eV": 4.72}, "ground_state": {"method": "r²SCAN", "program": "dft", "energy_above_hull_meV_per_atom": 40, "magnetic_order": "none"}, "notes_on_the_results": {"notes": ["The bands are r²SCAN's, corrected by a fit to HSE06's own levels at 58 k-points. Near the edges the fit misses a point that is left out of it by about 8 meV, on average.", "The bands have a gap of 4.72 eV, against a gap of 3.88 eV in r²SCAN with spin–orbit coupling. HSE06 places f bands only roughly, so these results would be unreliable if the narrow f bands of La lay near a band edge, which this calculation doesn't tell.", "Within 0.3 eV of their bottom, the conduction bands have minima at Γ (one valley, shared by 2 bands).", "The remaining notes are on the crystal's structure and ground state.", "The crystal lies 40 meV per atom above another structure of this formula, a measured one (COD 1526869) in space group Pnma."], "on_the_method": {"known_error": "In our only tests with gaps over 1 eV in r²SCAN, on three oxides and TiCoSb, whose gaps reach 2.2 eV, it fell short of all 14 measured coefficients, typically by a third."}}, "run_times": {"this_property": ["r²SCAN+SOC single point with band energies, 4 runs (5 atoms, 256 k-points): from 8 s (bands at 10 k-points) to 31 s (bands at 80 k-points) on 4 vCPUs, summing to 67 s.", "r²SCAN+SOC single point with band energies (5 atoms, 256 k-points, bands at 154 k-points): 9 s on 16 vCPUs (AMD EPYC).", "Gaussian-process model of a hybrid's correction to the bands, 3 runs: 2 to 3 s each on 4 vCPUs, summing to 8 s.", "HSE06+SOC single point with band energies, 2 runs (5 atoms, 5×5×5 k-mesh, light settings): 29 s (bands at 20 k-points) and 35 s (bands at 28 k-points) on 16 vCPUs (AMD EPYC).", "BoltzTraP2, band interpolation and Boltzmann transport (5 atoms, 8 bands, 212 irreducible k-points): 9 s on 4 vCPUs (Intel Xeon).", "BoltzTraP2, band interpolation and search for valleys (5 atoms, 8 bands, 212 irreducible k-points): 6 s on 4 vCPUs (Intel Xeon).", "Together these used 25 vCPU-minutes."]}}